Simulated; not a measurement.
{"formula": "Mg3Al2Si3O12", "space_group": "Ia-3d", "property": "the optical frequencies, with the atoms that move in each", "method": {"name": "lattice dynamics at Γ, starting from the crystal as relaxed in rev-vdW-DF2", "program": "VASP 6.6.1", "run_in": "rev-vdW-DF2", "as_run": ["VASP calculated the vibrations at Γ from displacements in rev-vdW-DF2, for the relaxed crystal."], "in_general": "The harmonic frequencies at the zone centre of the primitive cell are calculated in the ground state's own method and magnetic order, for a metal or an insulator. They leave out the longitudinal shift, anharmonicity and the rest of the zone, so they can't show that a crystal is stable. Against 15 or more crystals' measurements, r²SCAN's and HSE06's highest frequency was typically 2 or 3% off, more if soft. Our DFT code gives the force constants, or VASP the forces on displaced atoms, from which our own scripts take them. The scripts impose the crystal's symmetry and the acoustic sum rule, and find the modes."}, "notes": ["VASP calculated the vibrations at Γ from displacements in rev-vdW-DF2, for the relaxed crystal."], "structure": {"cell": {"a": 11.512}, "sites": [["Mg", "24c", 0.125, 0, 0.25], ["Al", "16a", 0, 0, 0], ["Si", "24d", 0.375, 0, 0.25], ["O", "96h", 0.0327, 0.5512, 0.3468]], "relaxed_in": "rev-vdW-DF2", "starting_structure": "a measured one from the Crystallography Open Database"}, "values": {"lowest_optical_vibration_at_Γ_in_cm⁻¹": 124, "highest_vibration_at_Γ_without_the_longitudinal_shift_in_cm⁻¹": 1031}, "notes_on_the_results": {"notes": ["Optical vibrations at Γ in cm⁻¹, each with the element that has the largest share of its kinetic energy: 124 (×3, 78% Mg), 128 (×3, 61% Mg), 134 (×3, 93% Mg), 135 (×3, 53% O), 137 (73% O), 163 (×3, 91% Mg), 169 (×3, 55% Mg), 172 (×3, 77% O), 189 (×3, 80% Mg), 196 (×3, 51% O), 203 (×2, 58% O), 203 (×2, 42% Mg), 203 (×3, 38% Mg), 205 (×3, 63% O), 212 (×3, 58% O), 217 (×3, 45% O), 230 (55% Mg), 252 (×3, 45% O), 257 (×3, 82% O), 262 (×3, 83% Mg), 272 (×3, 83% O), 281 (×3, 65% O), 281 (×3, 38% O), 292 (×2, 71% Mg), 303 (68% O), 303 (55% O), 304 (×2, 99% O), 305 (84% Mg), 311 (×3, 64% O), 318 (×3, 84% Mg), 327 (×3, 55% O), 327 (×3, 44% O), 330 (×3, 66% O), 332 (×2, 63% O), 333 (×3, 66% O), 334 (×3, 79% O), 337 (×2, 68% O), 340 (×3, 72% O), 351 (100% O), 363 (54% O), 363 (×2, 75% O), 365 (×2, 79% O), 367 (×3, 60% O), 368 (×3, 86% O), 374 (×3, 78% O), 377 (88% O), 390 (×3, 66% O), 406 (×3, 42% Al), 414 (×2, 51% O), 430 (79% O), 438 (×3, 61% O), 440 (×3, 57% Al), 449 (67% O), 459 (×3, 87% O), 459 (×3, 93% O), 473 (×3, 89% O), 485 (×3, 78% O), 486 (×3, 75% O), 490 (×2, 58% O), 494 (×3, 73% O), 500 (×2, 98% O), 502 (71% Al), 516 (×3, 51% Al), 524 (×3, 43% O), 535 (×2, 75% O), 540 (100% O), 556 (×3, 86% O), 560 (62% O), 567 (×3, 45% O), 576 (×3, 91% O), 605 (×2, 74% O), 616 (×3, 67% O), 621 (×3, 80% O), 625 (×3, 63% O), 634 (×2, 60% O), 647 (×3, 59% O), 690 (66% O), 829 (×3, 63% O), 836 (×2, 100% O), 844 (×3, 58% O), 846 (×3, 60% O), 847 (×3, 79% O), 855 (×3, 94% O), 876 (×3, 63% O), 876 (×3, 59% O), 879 (98% O), 879 (×2, 91% O), 885 (×3, 66% O), 893 (100% O), 911 (×2, 57% O), 913 (×2, 54% O), 925 (×3, 70% O), 942 (×3, 68% O), 944 (×3, 60% O), 998 (65% O), 1013 (58% O), 1031 (×3, 62% O). In a polar crystal these are the transverse frequencies.", "Each element's frequency in cm⁻¹, if one of its atoms moved in every primitive cell, all in step, with the other atoms held, as a root mean square over sites and directions: Mg 259, Al 450, Si 644 and O 562. The root mean square of all the frequencies at Γ, with the three acoustic ones as zero, is 531 cm⁻¹."]}, "run_times": {"this_calculation": ["VASP, rev-vdW-DF2 forces in one displaced cell for Γ phonons, 11 runs (80 atoms, 3×3×3 k-mesh): 24 to 43 min each on 16 vCPUs, summing to 6.1 h."]}}